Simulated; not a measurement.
{"formula": "K2Th2S5", "space_group": "Cmce", "property": "relaxed structure and formation energy", "method": {"name": "r²SCAN+rVV10", "program": "our DFT code", "known_error": "On compounds with a large volume per atom in our tests, it missed measured formation enthalpies by 0.06 eV per atom and volumes by 1.7% on average. Its competing phases and elements may have used any of our builds. Put on one zero, their energies agreed within 0.13 meV per atom in nine of ten, but about one magnetic run in fifty ended in another state."}, "notes": ["A learned potential took the relaxation's first steps, and DFT finished it. No distortion of lower symmetry was looked for, except any that an order of spins or orbitals brings, so the crystal may be unstable against one.", "The values with spin–orbit coupling rest on a further run, with no atom moved. All the others leave it out. In our tests on ThN and ThTe, the coupling raised the formation energy by 0.01 eV per atom in our DFT code, but by 0.06 and 0.03 in VASP.", "The hull is built from a list of measured and predicted phases of these elements, in the same method. Most of those were relaxed by a learned potential and then loosely by DFT, which in a few left the potential's cell as it was.", "In our tests the cohesive energies of Th to Cm missed by up to 1 eV per atom.", "A label such as S1 counts that element's sites, in the structure's order.", "The formation energy is relative to bcc K, fcc Th and orthorhombic S₈.", "Our list of phases has no other structure of this formula, so none was compared.", "Thorium has no stable isotope, so this crystal is radioactive.", "The gap in r²SCAN+rVV10 is typically 20 to 30% too narrow, by our tests.", "With spin–orbit coupling a gap in r²SCAN+rVV10 is usually too narrow, so it needn't be nearer the real one than the gap without."], "structure": {"cell": {"a": 15.236, "b": 7.846, "c": 7.852}, "sites": [["K", "8d", 0.2062, 0, 0], ["Th", "8f", 0, 0.1643, 0.3357], ["S", "4a", 0, 0, 0], ["S", "16g", 0.1155, 0.1452, 0.6449]], "relaxed_in": "r²SCAN+rVV10", "before_relaxation": {"source": "a calculated one from the Alexandria database", "space_group": "Cmce", "cell": {"a": 15.514, "b": 7.882, "c": 7.892}, "sites": [["K", "8d", 0.2057, 0, 0], ["Th", "8f", 0, 0.1649, 0.335], ["S", "4a", 0, 0, 0], ["S", "16g", 0.1132, 0.1441, 0.6439]]}}, "values": {"formation_energy_eV_per_atom": -2.078, "energy_above_hull_meV_per_atom": 22, "cohesive_energy_eV_per_atom": 5.4, "band_gap_eV": 1.54, "gap_is_direct": true, "least_direct_gap_eV": 1.54, "density_g_per_cm3": 4.97, "volume_Å3_per_atom": 26.07, "magnetic_order": "none", "formation_energy_with_spin_orbit_eV_per_atom": -2.077, "band_gap_with_spin_orbit_eV": 1.43, "least_direct_gap_with_spin_orbit_eV": 1.43, "dimensions_of_bonding": 3, "is_polar": false, "nearest_neighbours_Å": {"Th–S": 2.75, "K–S": 3.14}, "neighbours": {"K": "7 S (1 at 3.14, 2 at 3.16 and 4 at 3.31 Å)", "Th": "8 S (2 at 2.75, 2 at 2.93 and 4 at 3.00 Å) and 1 Th at 3.65 Å", "S1": "4 Th at 2.93 Å and 2 K at 3.14 Å", "S2": "3 Th (1 at 2.75 and 2 at 3.00 Å) and 3 K (1 at 3.16 and 2 at 3.31 Å)"}, "lowest_mixture_of_other_formulas": [{"formula": "K2ThS3", "space_group": "C2/m", "share_of_atoms": 0.667, "formation_energy_eV_per_atom": -1.986, "structure_is_from": "Alexandria"}, {"formula": "ThS2", "space_group": "Pnma", "share_of_atoms": 0.333, "formation_energy_eV_per_atom": -2.329, "structure_is_from": "the Materials Project"}], "energy_above_that_mixture_meV_per_atom": 22}, "notes_on_the_results": {"notes": ["Through its 8 S, Th shares faces with 5 Th, and corners with 2 Th. That count leaves out K.", "The relaxed crystal is itself among the listed phases, one from Alexandria.", "No moments survive from a start with parallel spins.", "The band gap is direct, at the zone-boundary point k = (1, 0, 0). The valence bands are as high at Γ, to within 0.01 eV. Here k is in the reciprocal axes of the conventional cell."]}, "run_times": {"relaxation_and_ground_state": ["The learned potential PET-MAD, first guess at the structure, which DFT may not use (18 atoms): 12 s on 4 vCPUs (Intel Xeon).", "Our DFT code, r²SCAN+rVV10 single point, 3 runs (18 atoms): from 9 s (3×3×3 k-mesh) to 14 s (90 k-points) on 4 vCPUs, summing to 37 s.", "Our DFT code, r²SCAN+rVV10 relaxation (18 atoms, 3×3×3 k-mesh, 5 steps): 35 s on 4 vCPUs (Intel Xeon).", "Our DFT code, r²SCAN+rVV10 single point with band energies, 2 runs (18 atoms, 3×3×3 k-mesh): 14 s (bands at 8 k-points) and 20 s (bands at 52 k-points) on 4 vCPUs.", "Our DFT code, r²SCAN+rVV10+SOC single point with band energies (18 atoms, 3×3×3 k-mesh, bands at 8 k-points): 48 s on 4 vCPUs (Intel Xeon 6975P-C).", "Our DFT code, r²SCAN+rVV10+SOC single point with band energies (18 atoms, 3×3×3 k-mesh, with a search for the band edges over many further k-points): 12 s on 16 vCPUs (AMD EPYC).", "Together these used 14 vCPU-minutes."]}}